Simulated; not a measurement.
{"formula": "CsCdInCl6", "space_group": "P312", "property": "spin–orbit splittings at the band edges", "method": {"name": "r²SCAN with spin–orbit coupling", "program": "dft", "known_error": "In our tests on 11 semiconductors with no atom heavier than tellurium, r²SCAN's split-off energies were typically 5% under the measured ones (in Carrier and Wei, arXiv:cond-mat/0403409), while its gaps are usually too narrow, and its spin splittings have had only one test against measurement (Sakano et al., arXiv:1205.3005)."}, "notes": ["The bands, and so the gap, were made self-consistent with spin–orbit coupling, with no atom moved.", "Coordinates of k are in the reciprocal axes of the conventional cell.", "The remaining notes are on the crystal's structure and ground state.", "The gap of a halide in r²SCAN+rVV10 is typically 25 to 35% too narrow, by our tests."], "values": {"r²SCAN_gap_without_the_coupling_eV": 4.35, "r²SCAN_gap_with_the_coupling_eV": 4.33, "valence_top_at": "near k = (0, 0, 0.17)", "conduction_bottom_at": "Γ", "valence_spin_splitting_meV": 25, "valence_spin_splitting_coefficient_α_eV_Å": 0.12, "conduction_spin_splitting_meV": 0, "conduction_spin_splitting_coefficient_α_eV_Å": "under 0.05"}, "structure": {"cell": {"a": 6.661, "c": 7.74}, "sites": [["Cs", "1a", 0, 0, 0], ["Cd", "1d", "1/3", "2/3", 0.5], ["In", "1f", "2/3", "1/3", 0.5], ["Cl", "6l", 0.373, 0.0111, 0.6903]], "relaxed_in": "r²SCAN+rVV10", "starting_structure": "a calculated one from the Alexandria database"}, "ground_state": {"method": "r²SCAN+rVV10", "program": "dft", "energy_above_hull_meV_per_atom": 31, "magnetic_order": "none"}, "notes_on_the_results": {"notes": ["Without the coupling, neither edge is a threefold level that lies clear of the other bands, so no split-off energy is given.", "Spins at the valence edge: the band's two branches lie 25 meV apart. The edge lies 0.135 Å⁻¹ from Γ, where time reversal makes them meet, and 8.2 meV higher than the band there. Near Γ they part by 2αk, with a linear coefficient α of 0.12 eV Å along [0 0 1] and next to nothing across it. The spins keep mostly to one axis, along [0 0 1]. Their component along it makes up 100% of their squared length, with each direction of k weighted by its splitting squared. Rashba's pattern makes up 0% of the spins' squared length, with the same weights.", "Spins at the conduction edge: the band's two branches lie within 1 meV of each other. Near Γ they have no splitting that is linear in k, or one with a coefficient under 0.05 eV Å."]}, "run_times": {"this_property": ["r²SCAN single point, 2 runs (9 atoms): 9 s (48 k-points) and 17 s (150 k-points) on 4 vCPUs (Intel Xeon).", "r²SCAN single point with band energies, 2 runs (9 atoms, 48 k-points): 8 s (bands at 14 k-points) and 19 s (bands at 34 k-points) on 4 vCPUs.", "r²SCAN+SOC single point with band energies (9 atoms, 48 k-points, with a search for the band edges over many further k-points): 17 s on 16 vCPUs (AMD EPYC).", "Together these used 8.1 vCPU-minutes."]}}